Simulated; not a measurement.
{"formula": "SrPt2", "space_group": "Fd-3m", "property": "pair of antisites", "of": {"defect": "Pt and Sr on each other's sites", "charge": 0}, "method": {"name": "r²SCAN supercell, relaxed in a fixed cell", "program": "dft", "known_error": "It wasn't checked against measurement; in our tests larger cells changed it by up to 0.52 eV, and may change it by more where the two atoms aren't neighbours or leave their sites."}, "notes": ["Two nearby atoms of unlike elements, from among Pt and Sr, were exchanged in a supercell of 48 atoms that repeats every 11.1 Å, and all atoms were relaxed in the fixed cell.", "The values leave out spin–orbit coupling."], "structure": {"origin_choice": 2, "cell": {"a": 7.821}, "sites": [["Sr", "8a", 0.125, 0.125, 0.125], ["Pt", "16d", 0.5, 0.5, 0.5]], "relaxed_in": "r²SCAN", "starting_structure": "a calculated one from the Materials Project"}, "values": {"energy_to_exchange_two_nearby_atoms_eV": 4.29}, "ground_state": {"method": "r²SCAN", "program": "dft", "energy_above_hull_meV_per_atom": 0, "magnetic_order": "none"}, "notes_on_the_results": {"notes": ["The pair is Pt–Sr (3.24 Å), whose exchange takes 4.29 eV.", "The mean distance to the atoms that were nearest to each site goes from 2.77 to 2.99 Å with Sr on Pt's site (6 Pt, which end at 2.77 to 3.23 Å) and from 3.28 to 3.28 Å with Pt on Sr's site (5 Sr and 11 Pt, which end at 2.84 to 4.06 Å). Those atoms are each site's nearest before the swap, and needn't be so afterwards. The only distance that shortens by 0.4 Å or more, to under 3.6 Å, is Pt–Sr, from 3.39 to 2.84 Å. One Sr atom moves by 0.8 Å.", "A learned potential (PET-OMat) gave DFT its first guess, and found no other low minimum by pushing the atoms around this pair, leaving aside any in which it goes back."]}, "run_times": {"this_property": ["The learned potential PET-OMat, relaxations of a supercell with an antisite pair (48 atoms, 1 defect position): 24 s on 16 vCPUs (Intel Xeon).", "r²SCAN relaxation in a fixed cell, 2 runs (48 atoms, 16 k-points, 5 steps): 36 s each on 16 vCPUs (AMD EPYC).", "r²SCAN single point, 3 runs (48 atoms): from 53 s (16 k-points, spin-polarised) to 4.2 min (6×6×6 k-mesh) on 16 vCPUs (AMD EPYC), summing to 6.0 min.", "r²SCAN single point, 2 runs (6 atoms): 4 s (128 k-points) and 8 s (12×12×12 k-mesh) on 4 vCPUs (AMD EPYC).", "Together these used 2.0 vCPU-hours.", "Its runs, timed or not, include those on the perfect crystal."]}}